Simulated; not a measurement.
{"formula": "Ti3SnO8", "space_group": "P2", "property": "surface energy and band edges", "of": {"face": "(0 0 1)", "terminations": ["O, with O at 0.10 Å and 2 Ti at 0.87 Å beneath it as cut", "2 O, with TiSn at 0.87 Å beneath it as cut"]}, "method": {"name": "r²SCAN on a slab, with HSE06 for the band edges that are marked so", "program": "dft", "known_error": "In our tests on ten faces, ionisation energies were on average 0.4 eV off in HSE06 and 0.8 in r²SCAN, and up to 1.1 and 1.7 too low (MgO), and seven faces' affinities 0.3 and 0.4 eV off on average, and up to 0.9 and 1.2; the surface energy is untested."}, "notes": ["The band edges are the crystal's own, and leave out the face's states in the gap, which either side may hold.", "The cut breaks 11.7 Ti–O (1.94 to 1.97 Å) and 3.9 Sn–O (2.04 Å) bonds per nm², for the two new faces together.", "The slab's two sides differ, so its energy and stress are their means, and any pair of numbers is in the order of the terminations.", "The slab is bare and stoichiometric. A learned potential (PET-OMat) chose its cut and starting positions, from which r²SCAN relaxed it, with its middle held. A reconstruction may have been missed.", "The values leave out spin–orbit coupling.", "The remaining notes are on the crystal's structure and ground state.", "The gap in r²SCAN is typically 20 to 30% too narrow, by our tests."], "structure": {"cell": {"a": 4.599, "b": 5.589, "c": 4.97, "beta": 90.49}, "sites": [["Ti", "1a", 0, 0, 0], ["Ti", "1b", 0, 0.658, 0.5], ["Ti", "1c", 0.5, 0.5131, 0], ["Sn", "1d", 0.5, 0.1578, 0.5], ["O", "2e", 0.2188, 0.9296, 0.6772], ["O", "2e", 0.2324, 0.7054, 0.175], ["O", "2e", 0.2651, 0.2091, 0.155], ["O", "2e", 0.2694, 0.4453, 0.6739]], "relaxed_in": "r²SCAN", "starting_structure": "a calculated one from the Alexandria database", "slab": {"atoms": 60, "thickness_A": 24.9, "surface_cell": {"a": 4.6, "b": 5.59, "gamma": 90.0}}}, "values": {"mean_surface_energy_J_per_m2": 1.39, "ionisation_energy_eV": [7.36, 7.58], "electron_affinity_eV": [4.51, 4.73], "ionisation_energy_hse06_eV": [8.11, 8.35], "electron_affinity_hse06_eV": [4.09, 4.34], "filled_surface_states_above_valence_top_eV": 0.26, "mean_tensile_surface_stress_averaged_over_directions_N_per_m": 0.8, "outer_atoms_move_out_from_slab_middle_A": [{"O": -0.09}, {"O": -0.04}]}, "ground_state": {"method": "r²SCAN", "program": "dft", "energy_above_hull_meV_per_atom": 23, "magnetic_order": "none"}, "run_times": {"this_property": ["The learned potential PET-OMat, first guess at the structure, which DFT may not use (12 atoms): 7 s on 4 vCPUs (Intel Xeon).", "The learned potential PET-OMat, screening and relaxations of candidate slabs, 5 runs (at most 128 atoms): from 84 s (1 face) to 8.1 min (13 faces) on 16 vCPUs, summing to 15 min.", "r²SCAN single point, 17 runs: from 16 s (36 atoms, 25 k-points, cell with vacuum) to 3.7 min (72 atoms, 72 k-points, cell with vacuum) on 16 vCPUs (AMD EPYC), summing to 17 min.", "r²SCAN single point, 7 runs: from 11 s (12 atoms, 100 k-points) to 38 s (12 atoms, 81 k-points) on 4 vCPUs, summing to 2.6 min.", "r²SCAN relaxation in a fixed cell, 4 runs (12 k-points, cell with vacuum): from 13 s (36 atoms, 5 steps) to 47 s (60 atoms, 7 steps) on 16 vCPUs (AMD EPYC), summing to 2.2 min.", "r²SCAN single point with band energies, 2 runs (60 atoms, 20 k-points, bands at 38 k-points, cell with vacuum): 81 s each on 16 vCPUs (AMD EPYC).", "r²SCAN single point with band energies, 2 runs (12 atoms, bands at 1 k-point): 9 s (54 k-points) and 12 s (72 k-points) on 4 vCPUs (AMD EPYC).", "HSE06 single point with band energies (12 atoms, 72 k-points, bands at 2 k-points): 22 s on 16 vCPUs (AMD EPYC).", "HSE06 single point, 2 runs (36 atoms, 9 k-points, cell with vacuum): 9.2 to 10 min each on 16 vCPUs (AMD EPYC).", "Together these used 15 vCPU-hours.", "These runs were for 6 cuts of its faces together."]}}